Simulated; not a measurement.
{"formula": "CdSbO2F", "space_group": "P2_1/m", "property": "lattice thermal conductivity", "of": {"temperature_K": 300}, "method": {"name": "harmonic phonons by finite displacements in r²SCAN+rVV10", "program": "Our DFT code for the forces and phonopy 4.13 for the interpolation, with our own scripts for the force constants and sums", "known_error": "In our tests of r²SCAN, 11 of 136 crystals with a measured structure had an imaginary mode, and in 7 crystals whose lowest mode was at 20i to 73i cm⁻¹, VASP's lay within 9 cm⁻¹ of it."}, "notes": ["Wavevectors q are in the reciprocal axes of the conventional cell.", "The values leave out spin–orbit coupling.", "The remaining notes are on the crystal's structure and ground state.", "The gap in r²SCAN+rVV10 is typically 20 to 30% too narrow, by our tests."], "caution": "Some of these results are doubtful; see the notes after them.", "structure": {"cell": {"a": 5.238, "b": 3.945, "c": 7.407, "beta": 96}, "sites": [["Cd", "2e", 0.2077, 0.25, 0.4179], ["Sb", "2e", 0.1992, 0.25, 0.8881], ["O", "2e", 0.9512, 0.25, 0.0878], ["O", "2e", 0.9723, 0.25, 0.6606], ["F", "2e", 0.6032, 0.25, 0.3662]], "relaxed_in": "r²SCAN+rVV10", "starting_structure": "a calculated one from the Alexandria database"}, "values": {"conductivity_W_per_m_K": null}, "ground_state": {"method": "r²SCAN+rVV10", "program": "our DFT code", "energy_above_hull_meV_per_atom": 11, "magnetic_order": "none"}, "notes_on_the_results": {"notes": ["No conductivity was calculated, since the Boltzmann equation needs every phonon to be real.", "There are imaginary modes at 2 of the 8 wavevectors that were calculated. The lowest calculated mode is 32i cm⁻¹ at q = (1/2, 0, 1/2). It has 71% of its kinetic energy on F and 20% on Cd, and moves the atoms mostly along b. F moves furthest. So the crystal would distort at 0 K, unless zero-point motion prevents it. Heat can make such a structure stable, which harmonic phonons can't show."]}, "run_times": {"this_property": ["Our DFT code, r²SCAN+rVV10 single point, 21 runs (10 atoms, 128 k-points): 22 to 45 s each on 4 vCPUs (Intel Xeon), summing to 11 min.", "Our DFT code, r²SCAN+rVV10 single point, 62 runs (20 atoms): from 9 s (64 k-points) to 41 s (4×4×4 k-mesh) on 16 vCPUs, summing to 19 min.", "Our DFT code, r²SCAN DFPT permittivity and Born charges with their ground state (10 atoms, 96 k-points, further k-points of its own for the field's response): 11 s on 16 vCPUs (Intel Xeon).", "phonopy, phonon spectrum and thermal properties from given force constants (10 atoms): 4 s on 4 vCPUs (AMD EPYC).", "phonopy, phonon density of states from given force constants (10 atoms): 2 s on 4 vCPUs (AMD EPYC).", "Together these used 5.8 vCPU-hours."]}}